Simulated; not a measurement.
{"formula": "ScTi2Cu4", "space_group": "I4/mmm", "property": "electric field gradients and quadrupole couplings", "method": {"name": "r²SCAN", "program": "dft", "known_error": "In our tests on 74 crystals, 83 quadrupole couplings of various elements lay typically 10% from the measured ones, and within 25% four times in five, though small ones can be far off."}, "notes": ["The gradients are for atoms at rest. Vzz is the tensor's principal value of largest size. A coupling is the size of eQVzz/h, for the isotope's tabulated quadrupole moment Q (Stone, IAEA, INDC(NDS)-0833, 2021). A site's number counts its element's sites in the structure's order."], "caution": "Some of these results are doubtful; see the notes after them.", "structure": {"cell": {"a": 3.162, "c": 20.154}, "sites": [["Sc", "2a", 0, 0, 0], ["Ti", "4e", 0, 0, 0.2917], ["Cu", "4e", 0, 0, 0.1384], ["Cu", "4e", 0, 0, 0.4237]], "relaxed_in": "r²SCAN", "starting_structure": "a calculated one, made by putting other elements into a structure from the Materials Project or the Crystallography Open Database and relaxing it with the learned potential PET-OMat"}, "values": {"sites": {"Sc": {"Vzz_1e21_V_per_m2": 0.47, "asymmetry": 0.0, "isotope": "45Sc", "quadrupole_coupling_size_MHz": 2.49, "highest_NQR_line_MHz": 0.533}, "Ti": {"Vzz_1e21_V_per_m2": 2.25, "asymmetry": 0.0, "isotope": "49Ti", "quadrupole_coupling_size_MHz": 13.4, "highest_NQR_line_MHz": 2.88}, "Cu1": {"Vzz_1e21_V_per_m2": -1.24, "asymmetry": 0.0, "Vzz_axis": "along c (towards a neighbouring Sc)", "isotope": "63Cu", "quadrupole_coupling_size_MHz": 6.6, "highest_NQR_line_MHz": 3.3}, "Cu2": {"Vzz_1e21_V_per_m2": -0.06, "asymmetry": 0.0, "Vzz_axis": "along c (towards a neighbouring Ti)", "isotope": "63Cu", "quadrupole_coupling_size_MHz": 0.319, "highest_NQR_line_MHz": 0.159}}}, "ground_state": {"method": "r²SCAN", "program": "dft", "energy_above_hull_meV_per_atom": 13, "magnetic_order": "none"}, "notes_on_the_results": {"notes": ["At Cu2, a coarser mesh of k-points changes the gradient by 28%.", "By Löwdin's projections, Cu1's d orbitals hold 9.69 electrons, and dxy + dx²−y² − (dxz + dyz)/2 − dz² is +0.02, with z along the axis of Vzz; Cu2's d orbitals hold 9.71 electrons, and dxy + dx²−y² − (dxz + dyz)/2 − dz² is +0.02, with z along the axis of Vzz. These counts move charge from anions to cations, so they compare only between sites with like neighbours, and to about 0.03 electron. A positive imbalance makes Vzz more positive, but uneven p orbitals, which aren't counted, often outweigh it.", "At Sc and Ti, a coarser mesh of k-points may change the gradient by up to a quarter, or by 0.04 × 10²¹ V/m² where it is small."]}, "run_times": {"this_property": ["r²SCAN single point with electric field gradients (7 atoms, 3,888 k-points): 10 s on 16 vCPUs (AMD EPYC).", "r²SCAN single point with electric field gradients (7 atoms, 2,048 k-points): 37 s on 4 vCPUs (AMD EPYC).", "r²SCAN single point (7 atoms, 1,024 k-points): 27 s on 4 vCPUs (AMD EPYC).", "Together these used 6.9 vCPU-minutes."]}}